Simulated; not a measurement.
{"guest": "S", "face": "Ti(0001)", "about": "S on the face and between the atoms under it. That bears on whether it gathers at the face of a growing film of Ti, or is buried in it.", "coverage": "1 S atom in the cell, or 1.9 on each nm²", "method": "Plane-wave PAW DFT in VASP 6.6.1, with its usual datasets at 450 eV. rev-vdW-DF2 made the structures, from the proposals of the learned potential PET-MAD. RPBE, BEEF-vdW and r²SCAN+rVV10 are single points on those, with all lengths scaled to each one's own lattice. The face is an ideal one, in a small cell with no other defect, and energies are electronic unless they say otherwise. The slab is Ti42, 11.5 Å thick with its lowest 14 atoms held, in a cell of 0.51 nm² by 25 Å. Its k-mesh is 3×3 for structures and 5×5 for energies, which are extrapolated from a Gaussian smearing of 0.2 eV, and have a dipole correction. The slab's runs have no spin, and each state was tested for a magnet from one start in rev-vdW-DF2. Against rev-vdW-DF2's, lengths are +1.8% in RPBE, +0.7% in BEEF-vdW, +0.6% in r²SCAN+rVV10. A depth is measured from the surface that a ball of radius 4 Å traces as it rolls over the film's nuclei. An atom is on the face where that is negative, shallow down to 2.15 Å, and deep from there to 4.3 Å.", "search": "PET-MAD relaxed 62 starts of the atom, on the face and under it, and found 8 minima that leave the other atoms on their sites. DFT relaxed the lowest few of each zone, and also started in up to three shallow holes where PET-MAD has no minimum. A zone's state is the lowest that ended there. Any structure in which whole planes of the film had slid was set aside, even if lower, since these values are for the unfaulted film. PET-MAD then tried 81 bands between near minima, and 48 pushes of the atom. A top is the highest saddle that DFT converged on the lowest route that was found between two states, and was followed down on both sides. A route may begin at any site on the face whose depth is less than −0.8 Å, since moves along the face are taken to be easier. A lower state or route may exist, and a hop this near the face needn't have the bulk's barrier. Last, as a test, each buried state with a film atom over 0.6 Å off its clean site was shaken at random, by about 0.08 Å an atom, and relaxed again. One such shake can miss an unstable state.", "known_errors": ["Our check against measurements, mostly quoted ones, had only lone atoms in pure metals, with no halogen and only two on a lattice site. It added the interstitials' zero-point energies. For the deepest H's energy against the enthalpy of solution in the bulk, in 14 cases (H), rev-vdW-DF2 was off by a mean 0.11 eV (24% of their mean size), and by 21% in the changes between them, which met our mark. The first figure is 42% in RPBE, 52% in BEEF-vdW and 23% in r²SCAN+rVV10. For the face's state against the deepest, beside the enthalpy of segregation, in 15 cases (C, S, Si and H), rev-vdW-DF2 was off by a mean 0.29 eV (23% of their mean size), and by 56% in the changes between them, which missed our mark. The first figure is 25% in RPBE, 25% in BEEF-vdW and 30% in r²SCAN+rVV10. Those on a lattice site were off by 0.70 eV (50%) and 0.75 eV (79%), against measurements that we had marked beforehand as weak.", "For the barriers against measured ones, most of which are of diffusion in the bulk and were set beside the inner hop's, in 15 cases (C, H, N and O), rev-vdW-DF2 was off by a mean 0.24 eV (18% of their mean size), and by 34% in the changes between them, which missed our mark. The first figure is 17% in RPBE, 19% in BEEF-vdW and 19% in r²SCAN+rVV10.", "In random samples, the differences between a case's states and tops moved by a mean 0.01 eV (1% of their mean size) and at most 0.10 eV, in 174 cases, with two more k-points each way in rev-vdW-DF2. Lone atoms' formation energies then moved by a mean 0.01 eV (1% of their mean size) and at most 0.14 eV, in 171 cases. The Bader charges' grid wasn't tested.", "Our DFT code, a second code with its own datasets, differed on the energies between states and tops by a mean 0.02 eV (1% of their mean size) and at most 0.14 eV, in 122 cases, and in r²SCAN+rVV10 by a mean 0.02 eV (1% of their mean size) and at most 0.15 eV, in 122 cases. It didn't repeat the formation energies.", "On lattice sites, a larger slab moved those differences in rev-vdW-DF2 by a mean 0.11 eV (13% of their mean size) and at most 0.53 eV, in 18 cases, and the formation energies by a mean 0.09 eV (5% of their mean size) and at most 0.59 eV, in 20 cases.", "Between the atoms, a larger slab moved those differences in rev-vdW-DF2 by a mean 0.08 eV (4% of their mean size) and at most 0.37 eV, in 9 cases, and the formation energies by a mean 0.05 eV (4% of their mean size) and at most 0.20 eV, in 9 cases.", "With three times the starts, on the same potential, 1 of 119 states and 1 of 15 tops were new or over 0.05 eV lower."], "states": {"on the face": {"formation_energy_eV": {"from": "H2S less H2, in the gas", "rev-vdW-DF2": -3.46, "RPBE": -2.98, "BEEF-vdW": -3.32, "r²SCAN+rVV10": -3.73, "range": "0.75 eV, 22% of their mean size", "signs": "agree"}, "in_rev-vdW-DF2": {"depth_Å": -2.02, "height_over_the_clean_face's_outermost_atoms_Å": 1.54, "nearest_neighbours_Å": {"Ti": [2.36, 2.36, 2.65, 2.77]}, "bader_charge_e": -1.17, "largest_move_of_a_film_atom_Å": 0.32, "strain_energy_of_the_film_without_its_guests_on_the_structures_mesh_eV": 0.28, "wavenumbers_cm-1": "112 236 295", "it_and_its_neighbours_Å": "S 0.00 0.00 1.54; Ti 1.61 0.42 -0.13; Ti -1.46 -0.67 -0.20; Ti -0.75 2.15 0.19; Ti 0.81 -2.29 0.22"}}, "shallow": {"formation_energy_eV": {"from": "H2S less H2, in the gas", "rev-vdW-DF2": -2.16, "RPBE": -1.37, "BEEF-vdW": -1.74, "r²SCAN+rVV10": -2.34, "range": "0.97 eV, 51% of their mean size", "signs": "agree"}, "energy_over_that_on_the_face_eV": {"rev-vdW-DF2": 1.3, "RPBE": 1.61, "BEEF-vdW": 1.58, "r²SCAN+rVV10": 1.39, "range": "0.31 eV, 21% of their mean size", "signs": "agree"}, "in_rev-vdW-DF2": {"depth_Å": 0.92, "height_over_the_clean_face's_outermost_atoms_Å": -0.81, "nearest_neighbours_Å": {"Ti": [2.32, 2.35, 2.41, 2.41, 2.48, 2.5, 2.53, 2.63]}, "bader_charge_e": -1.74, "largest_move_of_a_film_atom_Å": 1.19, "strain_energy_of_the_film_without_its_guests_on_the_structures_mesh_eV": 1.83, "wavenumbers_cm-1": "291 326 376", "it_and_its_neighbours_Å": "S 0.00 0.00 -0.81; Ti 1.49 0.59 0.86; Ti -0.41 -1.49 -2.58; Ti 0.46 1.92 -2.19; Ti -1.94 -0.84 0.35; Ti -1.10 2.03 0.09; Ti 0.53 -2.34 -0.09; Ti 2.28 -0.28 -1.87; Ti -2.12 0.73 -2.19"}}, "deep": {"formation_energy_eV": {"from": "H2S less H2, in the gas", "rev-vdW-DF2": -2.36, "RPBE": -1.68, "BEEF-vdW": -1.97, "r²SCAN+rVV10": -2.49, "range": "0.81 eV, 38% of their mean size", "signs": "agree"}, "energy_over_that_on_the_face_eV": {"rev-vdW-DF2": 1.1, "RPBE": 1.3, "BEEF-vdW": 1.35, "r²SCAN+rVV10": 1.24, "range": "0.25 eV, 20% of their mean size", "signs": "agree"}, "in_rev-vdW-DF2": {"depth_Å": 3.08, "height_over_the_clean_face's_outermost_atoms_Å": -3.22, "nearest_neighbours_Å": {"Ti": [2.31, 2.31, 2.31, 2.33, 2.33, 2.33]}, "bader_charge_e": -1.66, "largest_move_of_a_film_atom_Å": 0.43, "strain_energy_of_the_film_without_its_guests_on_the_structures_mesh_eV": 1.0, "wavenumbers_cm-1": "350 353 405", "it_and_its_neighbours_Å": "S 0.00 0.00 -3.22; Ti -0.59 1.73 -4.63; Ti -1.20 -1.38 -4.63; Ti 1.80 -0.35 -4.63; Ti -1.79 0.34 -1.76; Ti 1.19 1.38 -1.76; Ti 0.60 -1.72 -1.77"}}}, "barriers": {"rates": "By transition-state theory for one atom, at kT/h over the highest in free energy of the top and the two states, with no tunnelling or count of equivalent paths. Only that atom vibrates, harmonically and as in rev-vdW-DF2, with modes under 50 cm⁻¹ raised to that. At a top it has the two modes across its own motion.", "°C": [200, 300, 400], "from the face to the shallow state": {"route": "PET-MAD's route has 3 saddles, of which DFT tried the highest 3.", "inward": {"barrier_eV": {"rev-vdW-DF2": 1.55, "RPBE": 1.8, "BEEF-vdW": 1.76, "r²SCAN+rVV10": 1.63, "range": "0.25 eV, 15% of their mean size"}, "rev-vdW-DF2_zero_point_change_to_the_top_eV": 0.0, "rev-vdW-DF2_prefactor_at_300_°C_per_s": "2.3e+12", "log10_rate_constant_per_s": {"rev-vdW-DF2": [-4.2, -1.3, 0.7], "RPBE": [-6.8, -3.4, -1.1], "BEEF-vdW": [-6.4, -3.1, -0.8], "r²SCAN+rVV10": [-5.0, -2.0, 0.2], "range": [2.6, 2.1, 1.8]}}, "outward": {"barrier_eV": {"rev-vdW-DF2": 0.25, "RPBE": 0.18, "BEEF-vdW": 0.18, "r²SCAN+rVV10": 0.24, "range": "0.07 eV, 33% of their mean size"}, "rev-vdW-DF2_zero_point_change_to_the_top_eV": -0.02, "rev-vdW-DF2_prefactor_at_300_°C_per_s": "7.2e+12", "log10_rate_constant_per_s": {"rev-vdW-DF2": [10.4, 10.8, 11.2], "RPBE": [11.1, 11.4, 11.7], "BEEF-vdW": [11.1, 11.5, 11.7], "r²SCAN+rVV10": [10.5, 10.9, 11.2], "range": [0.7, 0.7, 0.5]}}, "top_in_rev-vdW-DF2": {"depth_Å": 0.23, "height_over_the_clean_face's_outermost_atoms_Å": -0.47, "nearest_neighbours_Å": {"Ti": [2.34, 2.34, 2.37, 2.41, 2.47, 2.5, 2.6]}, "bader_charge_e": -1.65, "largest_move_of_a_film_atom_Å": 0.97, "strain_energy_of_the_film_without_its_guests_on_the_structures_mesh_eV": 1.86, "wavenumbers_cm-1": "272 361", "it_and_its_neighbours_Å": "S 0.00 0.00 -0.47; Ti -1.45 1.70 0.19; Ti 1.63 -1.31 0.59; Ti 0.81 1.12 -2.40; Ti -1.46 -1.76 0.28; Ti 0.42 -1.83 -2.08; Ti -1.92 -0.11 -2.07; Ti 1.66 1.95 -0.04"}, "minima_on_its_two_sides_in_rev-vdW-DF2": {"outer": {"is": "on the face", "depth_Å": -0.28, "eV_against_the_top_on_the_structures_mesh": -0.33}, "inner": {"is": "shallow", "depth_Å": 0.42, "eV_against_the_top_on_the_structures_mesh": -0.07}}}, "from the shallow state to the deep state": {"route": "PET-MAD's route has 2 saddles, of which DFT tried the highest 1.", "inward": {"barrier_eV": {"rev-vdW-DF2": 1.34, "RPBE": 1.37, "BEEF-vdW": 1.35, "r²SCAN+rVV10": 1.59, "range": "0.25 eV, 18% of their mean size"}, "rev-vdW-DF2_zero_point_change_to_the_top_eV": -0.01, "rev-vdW-DF2_prefactor_at_300_°C_per_s": "5.3e+12", "log10_rate_constant_per_s": {"rev-vdW-DF2": [-1.4, 1.1, 2.8], "RPBE": [-1.7, 0.8, 2.6], "BEEF-vdW": [-1.6, 0.9, 2.7], "r²SCAN+rVV10": [-4.1, -1.2, 0.9], "range": [2.7, 2.3, 1.9]}}, "outward": {"barrier_eV": {"rev-vdW-DF2": 1.54, "RPBE": 1.68, "BEEF-vdW": 1.58, "r²SCAN+rVV10": 1.74, "range": "0.20 eV, 12% of their mean size"}, "rev-vdW-DF2_zero_point_change_to_the_top_eV": -0.02, "rev-vdW-DF2_prefactor_at_300_°C_per_s": "6.6e+12", "log10_rate_constant_per_s": {"rev-vdW-DF2": [-3.4, -0.6, 1.4], "RPBE": [-4.9, -1.8, 0.4], "BEEF-vdW": [-3.9, -0.9, 1.1], "r²SCAN+rVV10": [-5.5, -2.3, 0.0], "range": [2.1, 1.7, 1.4]}}, "top_in_rev-vdW-DF2": {"depth_Å": 2.01, "height_over_the_clean_face's_outermost_atoms_Å": -2.16, "nearest_neighbours_Å": {"Ti": [2.26, 2.28, 2.33, 2.33, 2.43, 2.46]}, "bader_charge_e": -1.62, "largest_move_of_a_film_atom_Å": 0.99, "strain_energy_of_the_film_without_its_guests_on_the_structures_mesh_eV": 2.24, "wavenumbers_cm-1": "379 420", "it_and_its_neighbours_Å": "S 0.00 0.00 -2.16; Ti -2.17 -0.61 -2.23; Ti 2.25 0.36 -2.22; Ti 0.64 -2.23 -2.13; Ti -0.70 2.22 -2.02; Ti -0.56 0.61 0.12; Ti -0.31 0.83 -4.45"}, "minima_on_its_two_sides_in_rev-vdW-DF2": {"outer": {"is": "shallow", "depth_Å": 0.91, "eV_against_the_top_on_the_structures_mesh": -1.29}, "inner": {"is": "deep", "depth_Å": 2.52, "eV_against_the_top_on_the_structures_mesh": -1.17}}}}, "doubts": ["Some of these results are doubtful; see the notes after them."], "notes_on_the_results": {"doubts": ["The clean slab is 0.02 eV lower with spin in rev-vdW-DF2, with a moment of 5.1 μB. Every method's energy includes that gain, and the structure wasn't relaxed with it.", "The deep state is 0.02 eV lower with spin in rev-vdW-DF2, with a moment of 6.4 μB. Every method's energy includes that gain, and the structure wasn't relaxed with it.", "The top before the shallow state has a whole plane of the film shifted sideways by 0.3 Å, so its energy may depend on the slab's size.", "The top before the shallow state is mainly a motion of other atoms than the one that goes in, so its prefactors are rough."]}, "run_times": ["rev-vdW-DF2 single points on a crystal at several volumes in VASP (2 atoms): 539 s on 16 vCPUs (AMD EPYC).", "RPBE single points on a crystal at several volumes in VASP (2 atoms): 63 s on 16 vCPUs (AMD EPYC).", "BEEF-vdW single points on a crystal at several volumes in VASP (2 atoms): 542 s on 16 vCPUs (AMD EPYC).", "r²SCAN+rVV10 single points on a crystal at several volumes in VASP (2 atoms): 160 s on 16 vCPUs (AMD EPYC).", "a search with the learned potential PET-MAD, 6 runs (42 to 43 atoms): 20 to 2,846 s each on 16 vCPUs (AMD EPYC).", "rev-vdW-DF2 relaxation of a slab in VASP, with the learned potential PET-MAD choosing the steps, 12 runs (42 to 43 atoms): 944 to 6,447 s each on 16 vCPUs (AMD EPYC, Intel Xeon).", "rev-vdW-DF2 single point on a slab in VASP, with Bader's charges by critic2, 7 runs (42 to 43 atoms): 1,155 to 3,262 s each on 16 vCPUs (AMD EPYC, Intel Xeon).", "RPBE, BEEF-vdW and r²SCAN+rVV10 single points on a slab in VASP, 6 runs (42 to 43 atoms): 5,431 to 7,310 s each on 16 vCPUs (AMD EPYC, Intel Xeon).", "rev-vdW-DF2 test for spin in VASP (42 atoms): 10,992 s on 16 vCPUs (AMD EPYC).", "rev-vdW-DF2 test for spin, force constants of a guest, and single point without it in VASP, 5 runs (43 atoms): 10,893 to 14,194 s each on 16 vCPUs (AMD EPYC).", "rev-vdW-DF2 search for a saddle in VASP, with the learned potential PET-MAD choosing the steps, 4 runs (43 atoms): 2,452 to 4,208 s each on 16 vCPUs (AMD EPYC).", "rev-vdW-DF2 relaxations from a saddle's two sides in VASP, with the learned potential PET-MAD choosing the steps, 2 runs (43 atoms): 6,149 to 9,710 s each on 16 vCPUs (AMD EPYC).", "rev-vdW-DF2 relaxation of a molecule, and its single points in four functionals, in VASP, 2 runs (2 to 3 atoms): 132 to 206 s each on 16 vCPUs (AMD EPYC)."]}